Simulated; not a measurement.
{"property": "capture of carriers at a defect's level", "host": "α-quartz SiO₂", "formula": "SiO2", "space_group": "P3_221", "defect": "Zr on a site of Si next to an interstitial O", "symbol": "Zr_Si–O_i", "level": "(+2/+1)", "series": ["Capture at the levels of Zr_Si–O_i in α-quartz SiO₂", "Capture at the (+2/+1) level of Zr_Si in α-quartz SiO₂, alone and with a neighbouring defect", "Capture at the (+2/+1) level of O_i in α-quartz SiO₂, alone and with a neighbouring defect"], "method": "Every value is calculated by DFT, and not measured, in our plane-wave PAW DFT code. Each is under its method's name: the screened hybrid HSE06; DD-r²SCAN, which is r²SCAN with a share of 1/ε∞ = 0.417 of unscreened exact exchange; the middle-range hybrid HISS; or plain r²SCAN, whose gap is too narrow. The cell has 144 sites, on r²SCAN's lattice, with one mean-value k-point and smooth cutoffs centred on 510 eV (HSE06 and HISS) and 540 eV (DD-r²SCAN and r²SCAN). Each charge's start came from a search of many sites, shapes and spins in r²SCAN and HSE06, on an earlier build. HSE06 relaxed those starts. To find two states that a downhill path joins, one charge's structure is then given the other charge and relaxed. Each method relaxed both states at those spins, and followed each along the line through the minima, with closed shells kept unpolarised. Lower electronic states were searched for at both minima's structures, and not at the other points. The points take a looser SCF tolerance than the default, which moved a test's energy by under 0.2 meV. Where the carrier leaves its orbital on the defect, the difference of the two curves is extended as a straight line. Levels have Kumagai and Oba's correction (Phys. Rev. B 89, 195205), and count from that method's own band edges. The ions beyond the cell are added, as a second vibration that a point charge displaces, to the relaxation energies, Huang–Rhys factors, light, barriers and cross-sections. Cross-sections follow Alkauskas, Yan and Van de Walle (Phys. Rev. B 90, 075202), on each method's anharmonic curves. All take HSE06's electron–phonon coupling with the bands within 26 meV of the edge, uncorrected for the cell's charge, and a point charge's Sommerfeld factor at HSE06's harmonic mean mass. That analysis is by our own code. There is no spin–orbit coupling, dispersion term, vibrational entropy or narrowing of the gap by vibrations.", "lab_check": {"result": "This kind missed most of the marks that were set before it was compared with measurements. Only its levels passed. The figures are HSE06's, mostly for Si, Ge and GaN, and no gate oxide or silicon nitride was checked.", "levels": "Passed in HSE06 and DD-r²SCAN, and missed in the other two. 55 of 57 were found, and missed by 0.13 eV on average (10% of the gap), and by up to 0.67. DD-r²SCAN's missed by 0.13, HISS's by 0.18 and r²SCAN's by 0.28. Differences within a host missed by 0.14 eV, which is 90% of their mean size, though those over 0.2 eV had the right sign in 93% of pairs. The only three in oxides (Ga₂O₃ and ZnO) were all about 0.4 eV too shallow (34 to 71% of their depth). HSE06's gaps of GaN and AlN are 8% too narrow, and the other hybrids' 5 to 16% too wide. Oxides' gaps may be further off.", "relaxation_energies": "Missed. 20 were too large by 0.17 eV on average (53% of the measured mean), as an offset and not a factor, and the other hybrids' were larger still. In GaN about 0.07 eV of that comes from how the measured ones are defined. Changes within a host were good to 28%, and those over 0.1 eV had the right sign in 96% of pairs. Ten phonon energies were 37% too low, largely as they leave out the ions beyond the cell.", "light": "Missed. All 16 energies were too low, by 0.45 eV on average (17%; DD-r²SCAN's missed by 12% and HISS's by 11%) and by up to 1.3 in ZnO, though changes over 0.2 eV within a host all had the right sign. Ten widths in GaN were within 11% on average, but their order was unreliable.", "cross_sections": "Missed badly. 30 of 44 got a value. The 16 that release under three times their relaxation energy were off by a median factor of 10, and by up to 10⁵. The other 14 were off by a median factor of about 6,000, and by up to 10¹⁰ or more, nearly all too low, as were all 7 at attractive centres.", "barriers": "Missed. The cross-sections' own had a value for only 11, which missed by 0.02 eV on average, or as much as their size. Of the 16 classical barriers on the curves, 8 were under 0.1 eV, and the rest were 0.12 to 2.3 eV. So a high barrier or a small cross-section here doesn't show that the real capture is slow."}, "known_error": "A random sample, of 69 levels of 25 defects, was repeated in HSE06 in a cell about twice as large, at one k-point. In gaps over 2 eV the levels moved by 0.3% of the gap on average, the relaxation energies by 1.5% of their mean and the barriers by 5% of theirs. In narrower gaps those were 1.3%, 7% and 27%, the last mostly in a few cases. Cross-sections typically moved under twofold, but at worst by over 10⁵ (in Ge). By the later, fuller set of those repeats, about one in nine distances between the minima, and one in seven Huang–Rhys factors, moved by 10% or more. Searching 26 crossings in all coordinates changed their barriers by about 20% of their mean, and lowered 5 by over 0.1 eV. In a small cell, VASP's HSE06 repeated 172 sums of the two relaxation energies to 0.3% of their mean in the wider gaps, and to 0.5% in the narrower. In one more it ended in another electronic state, and was 55% higher. A barrier that rests on an extended curve is rough. Searching 61 defects again, with three times the random moves, found a lower state at 7 of their 183 stable charges (4%).", "definitions": "Q is the mass-weighted distance along the straight line from the higher charge's minimum (x = 0) to the lower's (x = 1). A charge's relaxation energy is its energy at the other's structure above its own minimum. Its phonon energy is from the cell's curvature along Q about that minimum, and its Huang–Rhys factor counts the phonons in its relaxation. A barrier on the curves is the least classical energy at which the two states meet, with the carrier at its band's edge. Tunnelling or a crossing off the line can make a real activation energy far lower, and a repulsive centre's field adds to it. Marcus's is (released − λ)²/4λ, for the mean relaxation energy λ, where the two are within twofold. A capture is inverted if it releases more than the final charge's relaxation energy. Light's energies are vertical ones, between the level and that band's edge. They're given where they lie in the gap and both charges keep the carrier on the defect, and don't show that it glows. A width is at half height, for a Gaussian. It takes one vibration along the line for all those in the cell, and so is narrower than they would give wherever soft and stiff ones both take part. A cross-section is for direct capture by many phonons alone, into one final structure, and is the coefficient over √(3kT/m), with the density-of-states mass. It leaves out capture through excited or hydrogen-like states, other vibrations, Auger capture and light, so a real one can be far larger. The carrier is taken to be in its band, though many oxides trap holes by themselves. A host's atom between the sites, with an empty site beside it, has sometimes just swung aside by about 1 Å, with its bonds whole. A small v is a vacancy.", "notes_with_values_in_HSE06_unless_they_name_another_method": ["Some of these results are doubtful; see the notes after them."], "band_gap_eV": {"HSE06": 7.82, "DD-r²SCAN": 10.58, "HISS": 8.97, "r²SCAN": 6.61}, "level_above_valence_band_eV": {"HSE06": 0.93, "DD-r²SCAN": 2.55, "HISS": 1.47, "r²SCAN": 0.14}, "distance_between_the_minima_u½Å": {"HSE06": 7.97, "DD-r²SCAN": 8.28, "HISS": 8.43, "r²SCAN": 7.99}, "longest_move_of_an_atom_Å": {"HSE06": 1.11, "DD-r²SCAN": 1.19, "HISS": 1.15, "r²SCAN": 1.07}, "part_of_each_relaxation_energy_from_ions_beyond_the_cell_eV": 0.33, "states": [{"charge": 2, "net_spin_μB": 2, "structure_in_HSE06": "One Zr lies between the sites, with 5 O at 1.89 to 2.37 Å. One O lies between the sites, with 1 O at 1.20 Å. A 4-fold site of Si is empty, 1.59 Å from the Zr and 1.91 Å from the O. Those two atoms are 3.45 Å apart.", "relaxation_is_a_rough_one_from_an_extended_curve_in": "HSE06, HISS and r²SCAN", "relaxation_energy_eV": {"HSE06": 2.32, "DD-r²SCAN": 2.74, "HISS": 2.64, "r²SCAN": 1.74}, "phonon_energy_meV": {"HSE06": 28, "DD-r²SCAN": 31, "HISS": 28, "r²SCAN": 24}, "Huang_Rhys_factor": {"HSE06": 75.0, "DD-r²SCAN": 81.0, "HISS": 84.0, "r²SCAN": 62.0}}, {"charge": 1, "net_spin_μB": 1, "structure_in_HSE06": "One Zr lies between the sites, with 6 O at 1.89 to 2.53 Å. One O lies 0.93 Å from a 2-fold site of O, with 1 O at 1.30 Å and 1 Zr at 2.32 Å. A 4-fold site of Si is empty, 1.34 Å from the Zr and 1.02 Å from the O. Those two atoms are 2.32 Å apart.", "relaxation_energy_eV": {"HSE06": 1.98, "DD-r²SCAN": 2.15, "HISS": 2.13, "r²SCAN": 1.76}, "phonon_energy_meV": {"HSE06": 33, "DD-r²SCAN": 36, "HISS": 34, "r²SCAN": 29}, "Huang_Rhys_factor": {"HSE06": 52.0, "DD-r²SCAN": 54.0, "HISS": 56.0, "r²SCAN": 52.0}}], "electron_capture": {"reaction": "Zr_Si–O_i(+2) + e⁻ → Zr_Si–O_i(+1)", "centre": "attractive", "energy_released_eV": {"HSE06": 6.89, "DD-r²SCAN": 8.03, "HISS": 7.5, "r²SCAN": 6.47}, "barrier_on_the_curves_eV": {"HSE06": "not found, as the level stops moving", "DD-r²SCAN": "not found, as the level stops moving", "HISS": "not found, as the level stops moving", "r²SCAN": "not found, as the level stops moving"}, "Marcus's_barrier_eV": {"HSE06": "over 2.5", "DD-r²SCAN": "over 2.5", "HISS": "over 2.5", "r²SCAN": "over 2.5"}, "emitted_light_eV": {"HSE06": 4.91, "DD-r²SCAN": 5.89, "HISS": 5.36, "r²SCAN": 4.71}, "no_cross_section": "No usable electron–phonon coupling was obtained."}, "hole_capture": {"reaction": "Zr_Si–O_i(+1) + h⁺ → Zr_Si–O_i(+2)", "centre": "repulsive", "energy_released_eV": {"HSE06": 0.93, "DD-r²SCAN": 2.55, "HISS": 1.47, "r²SCAN": 0.14}, "barrier_rests_on_an_extended_curve_in": "r²SCAN", "barrier_on_the_curves_eV": {"DD-r²SCAN": 0.01}, "Marcus's_barrier_eV": {"HSE06": 0.17, "DD-r²SCAN": 0.0, "HISS": 0.09, "r²SCAN": 0.37}, "absorbed_light_that_frees_the_carrier_eV": {"HSE06": 2.91, "DD-r²SCAN": 4.69, "HISS": 3.61, "r²SCAN": 1.89}, "no_cross_section": "No usable electron–phonon coupling was obtained."}, "agreement_between_methods": {"the_level_lies": {"in the gap's lower half": "HSE06, DD-r²SCAN, HISS and r²SCAN"}, "the_electron's_capture_is": {"inverted": "HSE06, DD-r²SCAN, HISS and r²SCAN"}, "the_hole's_capture_is": {"not inverted": "HSE06, DD-r²SCAN, HISS and r²SCAN"}, "range_of_λ_among_the_hybrids_as_percent_of_its_mean": 13}, "atoms_in_HSE06": {"orbital_that_takes_the_carrier": "By Löwdin's projections at x = 0.5 and one k-point, which can make like atoms differ, it has 60% on O1 (mostly p) and 28% on O2 (mostly p), and 0% on the half of the atoms that is furthest from the defect.", "bonds_and_near_distances_that_change_most_Å_from_+2_to_+1": ["Zr1–O1 3.446 → 2.324", "O8–Zr1 2.942 → 3.571", "O2–Si1 1.922 → 1.715", "O7–Zr1 2.368 → 2.528", "O2–O1 1.197 → 1.301", "O6–Zr1 2.252 → 2.301"], "columns": "atom | place at x = 0, in Å from the defect's middle | move to x = 1, in Å | moments at x = 0 and 1, in μB | Bader charges likewise", "nearest_atoms": ["Zr1 | -1.46 0.19 -0.80 | 0.30 0.10 0.06 | 0.00 0.01 | 2.70 2.70", "O1 | 1.61 -0.05 0.75 | -0.88 -0.52 -0.43 | 1.12 0.61 | 0.21 -0.21", "O2 | 0.86 -0.79 1.32 | -0.35 -0.11 0.24 | 0.73 0.32 | -0.26 -0.62", "O3 | 0.32 0.66 -1.43 | 0.13 0.05 -0.31 | 0.02 0.00 | -1.46 -1.47", "O4 | -1.33 1.05 0.87 | -0.02 0.20 -0.01 | 0.00 0.00 | -1.45 -1.46", "O5 | -1.10 -1.68 -0.49 | -0.38 0.08 -0.20 | 0.01 0.02 | -1.46 -1.47", "O6 | -2.12 1.70 -2.33 | 0.11 0.08 0.06 | 0.00 0.00 | -1.65 -1.65", "O7 | -3.79 0.52 -0.99 | 0.13 0.01 0.04 | 0.00 0.00 | -1.66 -1.66", "Si1 | 1.41 -2.49 2.03 | -0.09 0.14 -0.02 | 0.04 0.02 | 3.31 3.33", "O8 | -2.18 -1.85 -2.79 | 0.04 -0.35 -0.31 | 0.00 0.00 | -1.68 -1.68"]}, "curves_in_HSE06": {"columns": "x | Q in u½Å | the cell's energy in eV above its own minimum, of Zr_Si–O_i(+2) | of Zr_Si–O_i(+1). Brackets mark a point that the curve leaves out, as one charge's electrons are changing their state there or before it, and a dash one that wasn't obtained.", "points": ["-0.56 | -4.50 | 2.589 | 4.062", "-0.42 | -3.35 | 1.403 | 2.914", "-0.29 | -2.29 | 0.620 | 2.195", "-0.17 | -1.35 | 0.200 | 1.830", "0.00 | 0.00 | 0.000 | 1.648", "0.10 | 0.80 | 0.053 | 1.649", "0.20 | 1.59 | 0.181 | 1.658", "0.30 | 2.39 | 0.343 | 1.618", "0.40 | 3.19 | 0.508 | 1.490", "0.50 | 3.99 | 0.668 | 1.264", "0.60 | 4.78 | 0.832 | 0.959", "0.70 | 5.58 | 1.021 | 0.621", "0.80 | 6.38 | 1.249 | 0.308", "0.90 | 7.18 | (1.491) | 0.084", "1.00 | 7.97 | (1.704) | 0.000", "1.13 | 9.02 | (1.976) | 0.162", "1.25 | 9.98 | – | 0.602", "1.38 | 11.03 | – | 1.373", "1.54 | 12.27 | – | 2.534"]}, "host_crystal": {"primitive_cell_Å": ["4.9192 0.0000 0.0000", "-2.4596 4.2602 0.0000", "0.0000 0.0000 5.4160"], "supercell_matrix": [[-2, 1, 0], [-2, -3, 0], [2, 1, 2]], "nearest_image_Å": 13, "means_over_directions_in_r²SCAN": {"optical_permittivity": 2.4, "static_permittivity": 4.5, "mean_longitudinal_optical_phonon_meV": 124}, "masses_of_one_band_and_valley_in_HSE06": {"electron": {"density_of_states": 0.49, "harmonic_mean": 0.49}, "hole": {"density_of_states": 4.2, "harmonic_mean": 3.0}}}, "notes_on_the_results": {"notes_with_values_in_HSE06_unless_they_name_another_method": ["In Zr_Si–O_i(+2), Zr has left its site.", "In Zr_Si–O_i(+1), Zr has left its site.", "In HSE06, DD-r²SCAN, HISS and r²SCAN the level stops moving along the line before it reaches the conduction band. An excited state, which an extended curve may follow, or other motions could still take it there, so this doesn't show that electrons are captured slowly.", "In HSE06, HISS and r²SCAN an atom moves by over 0.6 Å, so one straight vibration describes the change only roughly.", "In DD-r²SCAN a curve has a hump between the minima, so the straight line is a poor path, and its barriers, phonon energies and cross-sections may be far off.", "A level that involves a strongly relaxed state can depend on the cell. "]}, "run_times": ["HSE06 relaxation and search for lower electronic states in our DFT code, 3 runs (145 atoms): 22 to 52 s each on one H100.", "HSE06 in our DFT code: both charges' relaxations, the points of both curves, and the searches for lower electronic states (145 atoms): 201 s on one H100.", "HSE06 relaxation of the perfect supercell, and band edges in the primitive cell, in our DFT code (144 atoms): 15 s on one H200.", "HSE06 electron–phonon couplings with the band edges in our DFT code (145 atoms): 81 s on one H100.", "DD-r²SCAN in our DFT code: both charges' relaxations, the points of both curves, and the searches for lower electronic states (145 atoms): 327 s on one H100.", "DD-r²SCAN relaxation of the perfect supercell, and band edges in the primitive cell, in our DFT code (144 atoms): 14 s on one H200.", "HISS in our DFT code: both charges' relaxations, the points of both curves, and the searches for lower electronic states (145 atoms): 315 s on one H100.", "HISS relaxation of the perfect supercell, and band edges in the primitive cell, in our DFT code (144 atoms): 24 s on one H200.", "r²SCAN in our DFT code: both charges' relaxations, the points of both curves, and the searches for lower electronic states (145 atoms): 1,217 s on 32 vCPUs (AMD EPYC 9755).", "r²SCAN relaxation of the perfect supercell, and band edges in the primitive cell, in our DFT code (144 atoms): 10 s on 32 vCPUs (AMD EPYC)."]}